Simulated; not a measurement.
{"material": "amorphous SiO₂/largely crystalline HfO₂ with an oxide layer of 75% Tc and 25% Te", "family": "dipole layers between amorphous silica and largely crystalline hafnia", "design": {"dopant": "Te", "codopant": "Tc", "share": 75}, "added_cations_1e14_per_cm2": {"Tc": 5.44, "Te": 1.81}, "method": "Learned potentials made this structure. NEP89 quenched the two films, and PET-MAD relaxed them, and then, with every mass set to 25 u, melted the middle of the stack at 5000 K, held it at 3200 K for 4.5 ps, cooled it to 1400 K in 9 ps and then to 100 K, and relaxed it. r²SCAN at 500 eV (PAW, Γ point, dipole correction) then relaxed it for up to 12 steps, towards 0.12 eV/Å. Atoms tagged 0 stayed where the potentials put them, and those tagged 2 moved as one body. The undoped stacks' and crystalline oxides' values were calculated beforehand in the DFT code, with the same PAW files. A threshold shift is the vacuum step of a blank, which is the same stack with a layer of HfO₂, less this stack's. In trials with Tc alone, no chain of bonds joined the silica to the hafnia in 8 of 11 cells. The shift of such a cell is that of two separate faces with the oxide between them, and not of a bonded gate stack.", "check_against_measurements": "This method missed its check: for six elements, differences between mean shifts were 0.32 V off, where 0.25 was allowed and predicting no change gives 0.44. That supports a large change's direction, and not its size. The other quantities are unchecked. No measured shift was compared for Tc. No measured shift was compared for Te.", "limits": "There is no silicon channel, gate metal or fixed charge, and the layer was put at the interface by hand. The potentials have no explicit long-range electrostatics. PET-MAD's energies favour large dipoles more than r²SCAN's do, so it probably exaggerates differences between layers. The slab's free faces can set its gap. The melt's height is fixed by an assumed volume for each oxide, which the added thickness mostly repeats.", "note": "This is one small glass. Its step scatters from glass to glass by 0.6 to 1.2 V, depending on the layer, so only the mean of many is a prediction. A state's shares are as the DFT code divides it among the atoms, and another division would give other shares.", "zero_of_the_shifts": "The blank only adds HfO₂ to HfO₂, which should shift nothing, yet its vacuum step lies 0.26 ± 0.05 V from that of the stack with no layer, for an unknown cause. So the zero of these shifts is unsure by about that much, and those from the blank were mostly more negative than the measured ones.", "r2SCAN": {"vacuum_step_hafnia_less_silica_eV": -1.506, "slab_gap_eV": 0.609, "highest_filled_state_shares": {"O": 0.36, "Si": 0.02, "Hf": 0.0, "Tc": 0.62, "Te": 0.0}, "lowest_empty_state_shares": {"O": 0.48, "Si": 0.02, "Hf": 0.0, "Tc": 0.49, "Te": 0.0}, "threshold_shift_V": 0.14, "largest_force_left_eV_per_angstrom": 0.475, "dopants": {"Tc": {"effective_coordination_number": 3.8, "oxygen_bond_angstrom": 1.725, "share_of_its_oxygens_on_Si": 0.22, "share_of_its_oxygens_on_Hf": 0.13}, "Te": {"effective_coordination_number": 4.43, "oxygen_bond_angstrom": 1.916, "share_of_its_oxygens_on_Si": 0.11, "share_of_its_oxygens_on_Hf": 0.89}}, "Si_O_Si_bridges": 45, "oxygens_on_one_Si": 7, "O_O_bonds": 0}, "structure_from_the_learned_potentials": {"cell_angstrom": [10.5, 10.5, 32.0], "elements": "O O O O O Si Si O Si Si Si Si O O O O O O Si O O O Si O Si Si O Si Si O O O O O O Si O O O O Si O O O O Si Si Si O O O Si Si Si O O O O O O O Si O O O Si O O Si Si O O Hf O O O Hf Hf O O O O Hf O O Hf O O Hf O Hf O O O Hf O O O O O Hf Hf O O O O O O O Hf O O O O O O O Hf Hf Hf Hf O O O O O Hf O O Hf Hf O O Hf Hf O O Hf Hf O Hf Hf O O O O O Tc Tc O O Te O O O O O O O Te O Tc Tc O O O O O O O O O O Tc O O Tc", "tags": "000111011101001011000011101100111010001100010100101011000010011110001111122112112121112111222211122221122222211211121122211122222212112112111221111111111111111111111111111111111", "positions_angstrom": [[0.65, 7.372, 8.738], [7.923, 1.244, 8.967], [8.606, 9.774, 5.954], [4.428, 1.826, 12.181], [3.132, 10.392, 10.833], [7.974, 6.683, 10.092], [7.054, 9.508, 6.396], [5.052, 9.842, 12.467], [8.372, 2.766, 9.273], [5.386, 6.166, 11.774], [3.577, 5.791, 7.329], [4.674, 7.46, 16.078], [9.646, 9.429, 8.261], [1.666, 3.479, 5.402], [8.912, 7.999, 10.237], [0.365, 2.667, 7.5], [8.315, 4.261, 12.778], [4.473, 3.69, 14.156], [6.63, 6.561, 7.132], [2.725, 1.775, 7.023], [2.504, 6.864, 6.73], [7.392, 6.573, 8.576], [4.57, 0.431, 11.347], [1.05, 1.384, 11.406], [9.123, 4.003, 11.17], [6.426, 0.661, 8.704], [5.592, 0.533, 10.099], [1.334, 2.94, 11.775], [10.016, 9.482, 6.693], [9.395, 3.806, 5.629], [9.832, 3.078, 9.906], [8.979, 5.534, 10.603], [4.78, 8.366, 14.692], [0.58, 0.2, 6.51], [2.596, 8.798, 13.229], [1.262, 1.297, 7.513], [8.175, 3.65, 7.942], [7.003, 2.709, 5.703], [7.625, 3.338, 10.624], [4.293, 7.33, 12.252], [0.353, 3.848, 6.353], [1.536, 0.612, 8.942], [5.041, 6.431, 7.42], [3.118, 7.435, 16.603], [3.737, 4.37, 6.583], [5.505, 4.857, 14.544], [5.783, 1.675, 6.012], [3.136, 2.977, 6.018], [2.219, 2.883, 13.148], [4.432, 2.27, 5.285], [0.015, 3.801, 12.107], [7.929, 3.869, 6.356], [2.909, 5.13, 10.329], [1.577, 0.181, 10.475], [6.676, 9.743, 7.969], [6.801, 7.912, 6.227], [5.627, 1.62, 7.646], [6.175, 0.134, 5.57], [5.92, 5.521, 13.134], [0.434, 5.36, 6.97], [0.163, 8.031, 6.277], [10.236, 8.523, 9.473], [0.654, 9.341, 10.55], [6.628, 6.817, 11.008], [4.977, 5.92, 15.592], [0.928, 6.899, 7.183], [2.892, 5.455, 8.76], [7.207, 5.324, 6.245], [4.245, 8.691, 13.235], [3.714, 2.43, 13.514], [2.266, 3.684, 10.646], [4.443, 5.19, 10.895], [1.487, 3.353, 22.57], [1.512, 0.164, 24.702], [10.256, 8.269, 26.712], [6.69, 7.172, 23.035], [5.694, 8.974, 18.973], [3.259, 1.58, 25.186], [10.239, 9.582, 22.866], [8.205, 5.813, 17.135], [6.761, 0.21, 26.657], [1.555, 4.762, 21.096], [10.257, 6.829, 25.189], [6.996, 4.422, 22.39], [3.732, 1.315, 14.724], [10.448, 6.041, 21.364], [5.008, 7.943, 24.899], [1.455, 2.0, 21.09], [10.15, 0.593, 21.36], [5.223, 2.705, 16.822], [5.009, 9.416, 26.287], [8.52, 5.415, 24.703], [3.258, 0.211, 26.658], [8.505, 7.941, 24.901], [6.781, 0.581, 21.116], [3.164, 1.793, 22.973], [3.574, 8.948, 18.993], [6.755, 8.269, 26.715], [5.008, 2.695, 24.895], [6.76, 5.46, 26.658], [5.009, 4.166, 26.286], [1.514, 8.563, 22.699], [6.761, 1.949, 23.131], [10.261, 5.46, 26.662], [3.259, 5.461, 26.66], [3.259, 8.271, 26.713], [8.52, 0.163, 24.703], [1.511, 5.413, 24.703], [10.261, 0.209, 26.66], [3.278, 5.882, 21.363], [3.319, 4.272, 22.78], [8.509, 2.692, 24.9], [3.286, 9.687, 22.711], [1.45, 10.015, 21.146], [10.403, 7.115, 23.115], [1.508, 7.942, 24.902], [8.354, 6.713, 14.323], [6.576, 6.173, 21.12], [3.257, 6.831, 25.188], [6.756, 6.83, 25.189], [1.509, 9.416, 26.288], [6.806, 9.677, 22.793], [8.706, 1.165, 16.82], [3.154, 7.135, 23.112], [5.013, 0.168, 24.702], [10.26, 3.019, 26.71], [8.509, 9.415, 26.288], [6.757, 3.02, 26.711], [1.511, 2.692, 24.898], [1.511, 4.165, 26.287], [8.491, 8.513, 22.612], [3.261, 3.02, 26.712], [10.166, 0.623, 19.24], [5.178, 3.367, 22.45], [6.758, 1.582, 25.187], [3.177, 6.161, 19.218], [8.594, 6.893, 21.354], [8.512, 4.165, 26.287], [5.062, 8.642, 22.672], [9.421, 3.548, 18.038], [8.464, 3.12, 22.731], [10.26, 1.579, 25.186], [5.01, 5.416, 24.701], [10.278, 1.87, 23.086], [5.662, 8.037, 17.148], [10.068, 4.362, 22.472], [9.748, 3.899, 15.174], [4.094, 1.5, 16.553], [9.728, 7.698, 14.449], [8.922, 9.052, 17.718], [2.004, 6.28, 11.095], [2.383, 7.637, 18.414], [1.512, 7.344, 21.086], [0.33, 7.348, 13.021], [8.268, 1.87, 14.129], [6.766, 0.114, 19.181], [7.591, 4.785, 19.701], [4.725, 0.056, 17.15], [5.176, 9.764, 20.942], [3.04, 0.682, 21.327], [4.82, 7.276, 21.259], [8.814, 5.042, 18.496], [9.7, 0.054, 17.627], [8.575, 9.833, 21.068], [8.509, 1.954, 21.136], [0.076, 7.329, 15.856], [0.632, 10.332, 16.733], [6.855, 4.143, 15.178], [10.123, 5.964, 19.242], [5.236, 1.998, 21.068], [9.245, 9.311, 14.464], [4.982, 4.808, 20.978], [6.736, 7.487, 19.631], [2.162, 6.99, 12.814], [2.718, 1.888, 17.419], [2.46, 5.879, 13.985], [8.352, 3.519, 14.354]]}, "structure_after_r2SCAN": {"cell_angstrom": [10.5, 10.5, 32.0], "elements": "O O O O O Si Si O Si Si Si Si O O O O O O Si O O O Si O Si Si O Si Si O O O O O O Si O O O O Si O O O O Si Si Si O O O Si Si Si O O O O O O O Si O O O Si O O Si Si O O Hf O O O Hf Hf O O O O Hf O O Hf O O Hf O Hf O O O Hf O O O O O Hf Hf O O O O O O O Hf O O O O O O O Hf Hf Hf Hf O O O O O Hf O O Hf Hf O O Hf Hf O O Hf Hf O Hf Hf O O O O O Tc Tc O O Te O O O O O O O Te O Tc Tc O O O O O O O O O O Tc O O Tc", "tags": "000111011101001011000011101100111010001100010100101011000010011110001111122112112121112111222211122221122222211211121122211122222212112112111221111111111111111111111111111111111", "positions_angstrom": [[0.65, 7.372, 8.738], [7.923, 1.244, 8.967], [8.606, 9.774, 5.954], [4.467, 1.675, 12.27], [3.16, 10.331, 10.804], [8.032, 6.659, 10.064], [7.054, 9.508, 6.396], [5.11, 9.689, 12.395], [8.402, 2.754, 9.261], [5.473, 5.998, 11.731], [3.577, 5.791, 7.329], [4.889, 7.302, 15.982], [9.646, 9.429, 8.261], [1.666, 3.479, 5.402], [8.917, 8.001, 10.239], [0.365, 2.667, 7.5], [8.487, 4.416, 12.728], [4.572, 3.517, 14.253], [6.63, 6.561, 7.132], [2.725, 1.775, 7.023], [2.504, 6.864, 6.73], [7.392, 6.573, 8.576], [4.595, 0.334, 11.347], [1.113, 1.329, 11.432], [9.247, 4.013, 11.083], [6.426, 0.661, 8.704], [5.61, 0.526, 10.106], [1.43, 2.884, 11.741], [10.016, 9.482, 6.693], [9.395, 3.806, 5.629], [9.89, 3.039, 9.84], [9.099, 5.523, 10.474], [4.947, 8.266, 14.662], [0.58, 0.2, 6.51], [2.701, 8.639, 13.249], [1.262, 1.297, 7.513], [8.175, 3.65, 7.942], [7.003, 2.709, 5.703], [7.721, 3.348, 10.641], [4.404, 7.132, 12.323], [0.353, 3.848, 6.353], [1.536, 0.612, 8.942], [5.041, 6.431, 7.42], [3.345, 7.163, 16.534], [3.737, 4.37, 6.583], [5.674, 4.657, 14.488], [5.783, 1.675, 6.012], [3.136, 2.977, 6.018], [2.293, 2.879, 13.135], [4.432, 2.27, 5.285], [0.105, 3.751, 12.048], [7.929, 3.869, 6.356], [2.956, 5.058, 10.31], [1.604, 0.143, 10.462], [6.676, 9.743, 7.969], [6.801, 7.912, 6.227], [5.627, 1.62, 7.646], [6.175, 0.134, 5.57], [6.0, 5.234, 13.032], [0.434, 5.36, 6.97], [0.163, 8.031, 6.277], [10.241, 8.52, 9.471], [0.664, 9.327, 10.544], [6.719, 6.706, 11.035], [5.278, 5.788, 15.531], [0.928, 6.899, 7.183], [2.892, 5.455, 8.76], [7.207, 5.324, 6.245], [4.332, 8.553, 13.215], [3.737, 2.333, 13.558], [2.365, 3.57, 10.59], [4.525, 5.092, 10.799], [1.627, 3.206, 22.551], [1.621, -0.047, 24.664], [10.366, 8.058, 26.674], [6.788, 7.01, 23.0], [5.653, 8.771, 18.863], [3.369, 1.37, 25.147], [10.398, 9.409, 22.709], [8.268, 5.843, 17.137], [6.87, -0.0, 26.618], [1.67, 4.604, 21.094], [10.367, 6.618, 25.15], [7.123, 4.258, 22.353], [3.616, 1.226, 14.793], [10.548, 5.87, 21.3], [5.117, 7.733, 24.86], [2.015, 1.854, 21.028], [10.33, 0.424, 21.283], [5.028, 2.624, 16.893], [5.118, 9.206, 26.249], [8.629, 5.204, 24.664], [3.368, 0.0, 26.62], [8.615, 7.73, 24.862], [6.974, 0.437, 21.1], [3.291, 1.634, 23.107], [3.598, 8.656, 18.894], [6.864, 8.059, 26.676], [5.118, 2.484, 24.857], [6.869, 5.249, 26.619], [5.118, 3.956, 26.247], [1.645, 8.372, 22.695], [6.813, 1.78, 23.02], [10.371, 5.249, 26.624], [3.368, 5.251, 26.622], [3.369, 8.06, 26.674], [8.629, -0.047, 24.664], [1.62, 5.203, 24.665], [10.37, -0.002, 26.622], [3.373, 5.748, 21.252], [3.418, 4.125, 22.78], [8.618, 2.482, 24.862], [3.382, 9.536, 22.953], [1.822, 9.93, 21.166], [10.482, 6.955, 23.07], [1.617, 7.731, 24.863], [8.416, 6.644, 14.378], [6.676, 6.078, 21.04], [3.366, 6.621, 25.149], [6.866, 6.62, 25.15], [1.618, 9.206, 26.249], [6.813, 9.46, 22.534], [9.461, 0.716, 16.623], [3.287, 6.949, 23.06], [5.123, -0.043, 24.664], [10.37, 2.809, 26.671], [8.618, 9.204, 26.249], [6.866, 2.81, 26.673], [1.621, 2.481, 24.86], [1.62, 3.955, 26.249], [8.607, 8.331, 22.556], [3.37, 2.809, 26.673], [10.515, 0.5, 19.256], [5.261, 3.306, 22.536], [6.867, 1.372, 25.148], [3.304, 5.961, 19.173], [8.697, 6.767, 21.292], [8.622, 3.955, 26.248], [5.092, 8.4, 22.732], [9.146, 3.359, 17.782], [8.579, 2.974, 22.712], [10.37, 1.368, 25.147], [5.119, 5.206, 24.663], [10.476, 1.709, 22.967], [5.838, 7.931, 17.082], [10.168, 4.188, 22.406], [9.963, 4.168, 15.141], [3.978, 1.354, 16.609], [9.895, 7.482, 14.495], [9.309, 8.799, 17.956], [2.061, 6.143, 11.128], [2.472, 7.346, 18.226], [1.597, 7.195, 21.053], [0.409, 7.016, 13.069], [8.811, 1.993, 14.015], [6.666, -0.071, 19.273], [7.524, 4.672, 19.608], [4.713, -0.069, 17.158], [4.796, 9.861, 21.001], [3.365, 0.527, 21.579], [4.898, 7.23, 21.177], [8.769, 4.87, 18.396], [10.249, -0.326, 17.679], [8.701, 9.741, 21.043], [8.615, 1.784, 21.103], [0.215, 7.026, 15.904], [1.259, 9.675, 17.044], [7.039, 3.916, 15.077], [10.177, 5.55, 19.241], [4.883, 1.792, 21.16], [9.59, 9.138, 14.52], [5.099, 4.688, 21.026], [6.808, 7.417, 19.602], [2.332, 6.761, 12.905], [2.584, 1.648, 17.486], [2.554, 5.706, 14.133], [8.65, 3.631, 14.26]]}, "run_times": ["melt and quench of 2 cells with the learned potential PET-MAD, 64 runs (177 atoms): 2,347 to 5,969 s each on 4 vCPUs (AMD EPYC, Intel Xeon).", "r²SCAN relaxation, 125 runs (177 atoms): 145 to 1,381 s each on 16 vCPUs (AMD EPYC, Intel Xeon).", "HSE06 single point, 3 runs (177 atoms): 746 to 1,164 s each on 16 vCPUs (AMD EPYC)."]}